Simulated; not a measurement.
{"formula": "HoMnTeO6", "space_group": "C2/c", "property": "refractive index and optical absorption", "method": {"name": "r²SCAN+U by independent particles, moved to HSE06's gap, without excitons, local fields, phonons or spin–orbit coupling", "program": "our DFT code", "known_error": "We have no test on magnets or with 4f electrons held in the core, and in our tests on 54 other crystals with direct gaps over 1.2 eV, it missed the refractive index measured below the gap by 3% on average."}, "notes": ["In a magnet one shift for all transitions is crude, and those within an ion's own shell, which colour many such crystals, are missing. If p, d or f levels of Te form a band edge, spin–orbit coupling mixes them, which can brighten a weak or forbidden transition, though not one that parity forbids, and can shrink the spread between polarisations. The 4f electrons of Ho are held in the core, so every transition from or to them is missing, and the real crystal can absorb light below these onsets.", "The onsets share the error of HSE06's gap. In our tests on 44 magnetic insulators of 3d metals, HSE06 missed the measured gap, mostly an edge of absorption, by 0.7 eV on average, and was usually too wide.", "The remaining notes are on the crystal's structure and ground state.", "Ho is calculated as trivalent, with its 4f electrons held in the core, so their moment and levels are left out. Its PAW file is pslibrary's, regenerated with an added f projector that was set by agreement with VASP.", "VASP's runs for spin–orbit coupling didn't start from the ground state's filling of the orbitals, and with a U they may have ended in others.", "In our tests on oxides, the gap in r²SCAN with a U missed measured ones by 0.5 eV on average, and was about as often too wide as too narrow.", "The ground state's values with spin–orbit coupling are our DFT code's without it, plus the changes that VASP finds in r²SCAN+U, since our DFT code can't add it with our PAW files that hold 4f electrons in the core.", "r²SCAN+U can choose the wrong magnetic order, or give one to a crystal that really has none.", "With a U, an order of the d orbitals can distort a crystal far more than it really does."], "caution": "Some of these results are doubtful; see the notes after them.", "structure": {"cell": {"a": 5.273, "b": 8.725, "c": 9.642, "beta": 91.5}, "sites": [["Ho", "4a", 0, 0, 0], ["Mn", "4e", 0, 0.3291, 0.25], ["Te", "4e", 0, 0.6664, 0.25], ["O", "8f", 0.1375, 0.4977, 0.36], ["O", "8f", 0.1562, 0.1877, 0.8685], ["O", "8f", 0.1885, 0.1729, 0.3549]], "relaxed_in": "r²SCAN+U (U = 1.7 eV on Mn)", "starting_structure": "a calculated one from the Open Quantum Materials Database"}, "values": {"refractive_index_at_long_wavelengths": 1.94, "electronic_permittivity": 3.75, "refractive_index_at_589_nm": 1.98, "refractive_index_at_589_nm_by_polarisation": {"at 29° from c": 1.88, "at 30° from a": 1.99, "along b": 2.06}, "birefringence_at_long_wavelengths": 0.158, "birefringence_at_589_nm": 0.177, "abbe_number": 31, "onset_of_direct_absorption_at_1_per_μm_eV": 3.2, "onset_above_band_gap_eV": 0.02, "onset_of_direct_absorption_at_10_per_μm_eV": 4.63, "direct_absorption_at_589_nm_per_μm": 0, "efficiency_of_an_ideal_solar_cell_0.5_μm_thick_by_direct_absorption_percent": 1.0}, "ground_state": {"method": "r²SCAN+U", "program": "our DFT code", "energy_above_hull_meV_per_atom": 2, "magnetic_order_without_4f_moments": "antiferromagnetic"}, "notes_on_the_results": {"notes": ["Every transition is moved up by 1.57 eV, which makes the least direct gap 3.20 eV, as in HSE06. The band gap in HSE06 is 3.18 eV, and without phonons nothing is absorbed between the two.", "The transition across r²SCAN+U's least direct gap is weak: its Kane energy 2|p|²/m is 0.02 eV, as a mean over polarisations. Several states lie at each end, and the Kane energy is summed over those at one end. No transition at that point up to 3.0 eV higher has a mean Kane energy of 1 eV.", "Some polarisation reaches 1 per μm at 3.20 eV, but from 3.38 to 4.49 eV none does, and only at 4.62 eV do they all. The first polarisation lies at 3° from a and the last at 38° from c, 57° apart. In between, the strongest absorption falls back to 0.00 per μm, at 3.60 eV.", "Up to 10 eV, the mean ε₂, smoothed by 0.1 eV, has peaks of 2.6 at 6.3 eV, 3.2 at 7.3 eV, 3.1 at 8.0 eV and 3.4 at 9.4 eV.", "Sunlight (AM1.5G) offers 1.1 mA/cm² above the band gap of 3.18 eV, of which a film 500 nm thick on a mirror, with no reflection at its front, absorbs 0.4. With only the radiative loss of a perfect absorber with that gap, a film's efficiency would be 1.0%.", "A weaker band lies below the main absorption, and the onset at 1 per μm may be either's.", "The remaining notes are on the crystal's structure and ground state.", "The crystal's relaxation began in space group P-31c with 18 atoms in the primitive cell, and didn't keep that symmetry."]}, "run_times": {"this_property": ["Our DFT code, HSE06 single point with band energies (36 atoms, 16 k-points, bands at 6 k-points, spin-polarised): 17 min on 16 vCPUs (Intel Xeon).", "Our DFT code, r²SCAN+U single point with independent-particle optics (36 atoms, 90 k-points, 45-point k-mesh for the optics, 295 bands, k·p interpolation between the k-points, spin-polarised): 2.8 min on 16 vCPUs (Intel Xeon).", "Our DFT code, r²SCAN+U single point with independent-particle optics (36 atoms, 90 k-points, 1 k-point for the optics, 90 empty bands, spin-polarised): 78 s on 16 vCPUs (Intel Xeon).", "Together these used 5.7 vCPU-hours."]}}